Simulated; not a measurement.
{"formula": "Sc2IrAgGa4", "space_group": "Amm2", "property": "Mössbauer parameters", "of": {"nucleus": "193Ir"}, "method": {"name": "r²SCAN", "program": "our DFT code", "known_error": "These runs use's own PAW data, which differ from the ground state's."}, "notes": ["Spin–orbit coupling is left out, which can move the gradients at and beside Ir. In our tests it moved some heavy elements' by next to nothing, and Bi's in Bi₂Se₃ by over half."], "structure": {"cell": {"a": 6.511, "b": 4.248, "c": 9.866}, "sites": [["Sc", "2a", 0, 0, 0], ["Sc", "2b", 0.5, 0, 0.168], ["Ir", "2a", 0, 0, 0.2849], ["Ag", "2b", 0.5, 0, 0.8799], ["Ga", "4c", 0.1965, 0, 0.7083], ["Ga", "4c", 0.2957, 0, 0.4546]], "relaxed_in": "r²SCAN", "starting_structure": "a calculated one from the Open Quantum Materials Database"}, "values": {"sites": {"Ir": {"isomer_shift_mm_per_s": 0.1, "quadrupole_splitting_mm_per_s": 1.85, "Vzz_1e21_V_per_m2": 12.0, "asymmetry": 0.09, "Vzz_axis": "along a"}}}, "ground_state": {"method": "r²SCAN", "program": "our DFT code", "energy_above_hull_meV_per_atom": 72, "magnetic_order": "none"}, "repeats": [{"of": "a Mössbauer calculation", "report": ["Mössbauer parameters of ¹⁹³Ir, by VASP in r²SCAN, for the crystal at rest and without moments. Every atom is held where it was in our DFT code's calculation of the quadrupole splitting.", "Ir: quadrupole splitting +1.68 mm/s, from Vzz = +10.8 along a and η = 0.17.", "Vzz is in 10²¹ V/m², and the splitting is for Q = +751 mb.", "Spin–orbit coupling is left out, which can move the gradients at and beside Ir.", "By ABINIT in r²SCAN, with every atom held where it was in our DFT code's calculation, the isomer shift of ¹⁹³Ir is +0.08 mm/s at Ir. ABINIT freezes the core electrons, so it has a straight-line calibration of its own, which misses 7 measured sites by 0.18 mm/s on average.", "ABINIT's shift is for our DFT code's structure, and comes from a line of its own, fitted to nearly the same measured crystals. The number of sites follows from the structure, which the repeat holds, so it isn't checked.", "In our repeats of about 150 crystals, VASP's gradients of over 10²¹ V/m² at Os to Hg differed in size from those of our DFT code by a median 19%, and were the larger four times in five."]}], "notes_on_the_results": {"notes": ["The parameters are for atoms at rest. Velocities are for the γ ray of 73 keV. The splitting has the sign of eQVzz, for the ground level's tabulated quadrupole moment Q of +751 mb (Stone, IAEA, INDC(NDS)-0833, 2021).", "By Löwdin's projections in our DFT code, Ir's d orbitals hold 8.11 electrons, and dxy + dx²−y² − (dxz + dyz)/2 − dz² is +0.08, with z along the axis of Vzz. These counts move charge from anions to cations, so they compare only between sites with like neighbours, and to about 0.03 electron. A positive imbalance makes Vzz more positive, but uneven p orbitals, which aren't counted, often outweigh it.", "The isomer shift is against Ir metal, from the density at the nucleus by a straight line that is fitted to the measured shifts of 7 sites. So few sites make the known error itself unsure, and five of them are complex ions, which we calculated in salts of our own choice."]}, "run_times": {"this_property": ["Our DFT code, r²SCAN single point with electric field gradients (8 atoms, 3,000 k-points): 4.6 min on 4 vCPUs (Intel Xeon).", "Our DFT code, r²SCAN single point with electric field gradients on a coarser k-mesh as a check (8 atoms, 1,350 k-points): 31 s on 4 vCPUs (Intel Xeon).", "Our DFT code, r²SCAN single point (8 atoms, 648 k-points): 56 s on 4 vCPUs (AMD EPYC).", "Together these used 24 vCPU-minutes."]}}